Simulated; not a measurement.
{"formula": "(N2H6)(AsF3)F2", "space_group": "Ama2", "property": "Bader charges", "method": {"name": "r²SCAN+rVV10, with Bader's analysis of the density", "program": "our DFT code", "known_error": "In our tests on over 100 crystals, our DFT code's and VASP's mean charges of an element differed by 0.01 e in the median, and by about 0.3 e at most, in perchlorates, where our DFT code's match a calculation with all the electrons."}, "notes": ["Sites are numbered by element in the order of the structure's list, and are given only where an element's atoms differ by 0.05 e or more.", "A Bader charge is not an oxidation state: in a salt it's usually smaller, and in an alloy it also counts how the atoms share the space.", "Our own script averages the atoms' charges, and gives any maximum of the density on a bond between two like atoms of a non-metal or metalloid to those atoms.", "The remaining notes are on the crystal's structure and ground state.", "In a crystal of molecules, the gap in r²SCAN+rVV10 was typically 35 to 45% narrower than by G₀W₀ in our tests."], "values": {"mean_charges_e": {"As": 2.08, "N": -0.86, "H": 0.56, "F": -0.74}, "charges_of_unlike_sites_e": {"F1": -0.71, "F2": -0.79, "F3": -0.7}, "mean_basin_volumes_Å3": {"As": 14.6, "N": 12.1, "H": 1.8, "F": 15.0}}, "structure": {"cell": {"a": 14.703, "b": 7.925, "c": 4.274}, "sites": [["As", "4b", 0.25, 0.2504, 0], ["N", "8c", 0.0489, 0.0046, 0.2285], ["H", "8c", 0.0675, 0.1328, 0.2291], ["H", "8c", 0.0714, 0.4415, 0.9327], ["H", "8c", 0.0726, 0.4415, 0.5265], ["F", "4b", 0.25, 0.4353, 0.7692], ["F", "8c", 0.0865, 0.3318, 0.2242], ["F", "8c", 0.1662, 0.1564, 0.7657]], "relaxed_in": "r²SCAN+rVV10", "starting_structure": "a measured one from the Crystallography Open Database"}, "ground_state": {"method": "r²SCAN+rVV10", "program": "our DFT code", "energy_above_hull_meV_per_atom": 90, "magnetic_order": "none"}, "notes_on_the_results": {"notes": ["The remaining notes are on the crystal's structure and ground state.", "Its volume ends 10% smaller than in the measured structure from which it began. The calculation leaves out thermal and zero-point expansion.", "The crystal's relaxation began in space group Pnn2 with 56 atoms in the primitive cell, and ended within 0.03 Å of the higher symmetry of space group Ama2."]}, "run_times": {"this_property": ["Our DFT code, r²SCAN+rVV10 single point with Bader charges (28 atoms, 160 k-points): 19 s on 16 vCPUs (Intel Xeon)."]}}